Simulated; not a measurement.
{"formula": "NaAg2GaF8", "space_group": "C2/m", "property": "effective masses", "method": {"name": "r²SCAN without spin–orbit coupling or phonons, as the bare bands' conductivity masses, averaged over each edge's carriers at 300 K", "program": "The DFT code and BoltzTraP2 26.3.1"}, "notes": ["A carrier's mass is the harmonic mean over directions.", "The distance to the next band is the least at one k-point, among the states within 0.1 eV of the edge.", "The masses are averaged over magnetic domains.", "The moments are held in their order, which a real crystal may have lost at 300 K. Another order, even of nearly the same energy, can halve or double a heavy mass.", "The remaining notes are on the crystal's structure and ground state.", "r²SCAN can choose the wrong magnetic order, or give one to a crystal that really has none."], "caution": "Some of these results are doubtful; see the notes after them.", "structure": {"cell": {"a": 7.105, "b": 6.888, "c": 6.782, "beta": 95.18}, "sites": [["Na", "2a", 0, 0, 0], ["Ag", "4i", 0.4828, 0, 0.7426], ["Ga", "2c", 0, 0, 0.5], ["F", "4i", 0.2697, 0, 0.5077], ["F", "4i", 0.3115, 0, 0.03], ["F", "8j", 0.0102, 0.1845, 0.7071]], "relaxed_in": "r²SCAN", "starting_structure": "a calculated one from the Alexandria database"}, "values": {"electron_mass_mₑ": 11, "electron_masses_by_direction_mₑ": {"along [101]": 6.0, "along b": 13, "at 3° from [10−1]": 40}, "electron_density_of_states_mass_mₑ": 12, "effective_density_of_conduction_states_at_300_K_per_cm3": 1e+21, "distance_to_the_next_conduction_band_of_its_spin_eV": 0.03, "hole_mass_mₑ": 5.2, "hole_masses_by_direction_mₑ": {"along b": 2.4, "along c": 8.4, "normal to the bc plane": 32}, "hole_density_of_states_mass_mₑ": 9.2, "effective_density_of_valence_states_at_300_K_per_cm3": 7e+20, "distance_to_the_next_valence_band_of_its_spin_eV": 0.05}, "ground_state": {"method": "r²SCAN", "program": "dft", "energy_above_hull_meV_per_atom": 43, "magnetic_order": "antiferromagnetic"}, "notes_on_the_results": {"notes": ["The gap of these bands, 1.07 eV, is well under HSE06's, 2.84, so their edges may be other states than the real ones, or have other shapes.", "The magnetic cell is twice as large as the crystal's primitive cell. That folds the bands, so the next band can be the same one, brought from another wavevector.", "The remaining notes are on the crystal's structure and ground state.", "Without a U, the gap in r²SCAN of a compound with moments on an open d shell can be several times too narrow."], "on_the_method": {"known_error": "We have no test on magnets or on bands as narrow as its electrons' and holes', whose masses depend strongly on the functional, and whose real carriers often hop as small polarons."}}, "run_times": {"this_property": ["r²SCAN single point with band energies, 6 runs (24 atoms, 128 k-points, spin-polarised): from 28 s (bands at 1 k-point) to 2.8 min (bands at 320 k-points) on 16 vCPUs (Intel Xeon), summing to 9.0 min.", "BoltzTraP2, band interpolation and Boltzmann transport (24 atoms, 12 bands, 490 irreducible k-points): 14 s on 4 vCPUs (Intel Xeon).", "Together these used 2.4 vCPU-hours."]}}